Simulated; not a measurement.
{"formula": "Ca2CrN3", "space_group": "P-1", "property": "refractive index and optical absorption", "method": {"name": "r²SCAN by independent particles, moved to HSE06's gap, without excitons, local fields, phonons or spin–orbit coupling", "program": "dft", "known_error": "In our tests on 54 crystals with direct gaps over 1.2 eV, it missed the refractive index measured below the gap by 3% on average, while Abbe numbers were about a quarter too high, and absorption near the edge was often only half the measured."}, "notes": ["The onsets share the error of HSE06's gap. In our tests on eight compounds of Cr, Fe, Co or Ni without moments, HSE06's gap was always wider than the measured one, by 0.5 to 2.3 eV, about as much as it lay above plain r²SCAN's.", "Coordinates of k are in the reciprocal axes of the conventional cell."], "structure": {"cell": {"a": 5.528, "b": 5.698, "c": 6.299, "alpha": 72.66, "beta": 67.86, "gamma": 63.79}, "sites": [["Ca", "2i", 0.0883, 0.186, 0.1749], ["Ca", "2i", 0.3436, 0.5522, 0.301], ["Cr", "2i", 0.3546, 0.0592, 0.6885], ["N", "2i", 0.1083, 0.3658, 0.7456], ["N", "2i", 0.3093, 0.9001, 0.4922], ["N", "2i", 0.406, 0.8289, 0.9248]], "relaxed_in": "r²SCAN", "starting_structure": "a measured one from the Crystallography Open Database"}, "values": {"refractive_index_at_long_wavelengths": 2.56, "electronic_permittivity": 6.55, "refractive_index_at_589_nm": 2.88, "refractive_index_at_589_nm_by_polarisation": {"at 8° from a": 2.57, "nearly perpendicular to the ac plane": 2.83, "nearly perpendicular to the ab plane": 3.21}, "birefringence_at_long_wavelengths": 0.435, "birefringence_at_589_nm": 0.642, "abbe_number": null, "onset_of_direct_absorption_at_1_per_μm_eV": 2.19, "onset_above_band_gap_eV": 0.14, "onset_of_direct_absorption_at_10_per_μm_eV": 2.46, "direct_absorption_at_589_nm_per_μm": 0, "efficiency_of_an_ideal_solar_cell_0.5_μm_thick_by_direct_absorption_percent": 17.4}, "ground_state": {"method": "r²SCAN", "program": "dft", "energy_above_hull_meV_per_atom": 0, "magnetic_order": "none"}, "notes_on_the_results": {"notes": ["Every transition is moved up by 1.04 eV, which makes the least direct gap 2.14 eV, as in HSE06. The band gap in HSE06 is 2.05 eV, and without phonons nothing is absorbed between the two.", "The transition across r²SCAN's least direct gap, at a point near k = (0.02, −0.28, 0.18), is weak: its Kane energy 2|p|²/m is 0.01 eV, as a mean over polarisations. No transition at that point up to 3.0 eV higher has a mean Kane energy of 1 eV.", "Some polarisation reaches 1 per μm at 2.16 eV, and at 2.39 eV all of them do, a spread of 0.23 eV.", "Up to 9 eV, the mean ε₂, smoothed, has peaks of 2.5 at 2.5 eV, 7.1 at 5.6 eV and 7.6 at 7.4 eV.", "The mean index rises by 0.0684 from 656 to 486 nm, for an Abbe number of 27.6, which doesn't count, since the crystal absorbs at or near those wavelengths.", "Sunlight (AM1.5G) offers 13.5 mA/cm² above the band gap of 2.05 eV, of which a film 500 nm thick on a mirror, with no reflection at its front, absorbs 10.8. With only the radiative loss of a perfect absorber with that gap, a film's efficiency would be 17.4%.", "The remaining notes are on the crystal's structure and ground state.", "At its size, the gap in r²SCAN is typically 20 to 40% too narrow, by our tests, and can be under half the real one."]}, "run_times": {"this_property": ["HSE06 single point with band energies (12 atoms, 100 k-points, bands at 5 k-points): 2.4 min on 16 vCPUs (AMD EPYC).", "r²SCAN single point with independent-particle optics, 2 runs (12 atoms, 100 k-points): 24 s (1 k-point for the optics, 46 empty bands) and 8.7 min (66 empty bands) on 4 vCPUs (Intel Xeon).", "Together these used 75 vCPU-minutes."]}}